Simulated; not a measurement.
{"formula": "Fr2HgI4", "space_group": "P2_1/m", "property": "electric field gradients and quadrupole couplings", "method": {"name": "r²SCAN+rVV10", "program": "dft", "known_error": "These runs use's own PAW data, which differ from the ground state's."}, "notes": ["The gradients are for atoms at rest. Vzz is the tensor's principal value of largest size. A coupling is the size of eQVzz/h, for the isotope's tabulated quadrupole moment Q (Stone, IAEA, INDC(NDS)-0833, 2021). A site's number counts its element's sites in the structure's order.", "Spin–orbit coupling is left out, which can move the gradients at and beside Hg and I. In our tests it moved some heavy elements' by next to nothing, and Bi's in Bi₂Se₃ by over half.", "We haven't compared a gradient at Fr1, Fr2 and Hg with measurement, so the known error doesn't cover it.", "The remaining notes are on the crystal's structure and ground state.", "Nearly all the compounds of Fr from which the hull is built are copies of like elements' compounds, so a missing competing phase is likelier than usual.", "The gap of a halide in r²SCAN+rVV10 is typically 25 to 35% too narrow, by our tests.", "With spin–orbit coupling a gap in r²SCAN+rVV10 is usually too narrow, so it needn't be nearer the real one than the gap without."], "structure": {"cell": {"a": 7.781, "b": 8.319, "c": 11.197, "beta": 110.62}, "sites": [["Fr", "2e", 0.1952, 0.25, 0.0334], ["Fr", "2e", 0.3126, 0.25, 0.5976], ["Hg", "2e", 0.824, 0.25, 0.2272], ["I", "2e", 0.5829, 0.25, 0.3609], ["I", "2e", 0.6488, 0.25, 0.9556], ["I", "4f", 0.0586, 0.5174, 0.2906]], "relaxed_in": "r²SCAN+rVV10", "starting_structure": "a guess, made by putting other elements into another crystal's structure, with its cell estimated from like compounds, by learned potentials and a fit to DFT's volumes"}, "values": {"sites": {"Fr1": {"Vzz_1e21_V_per_m2": -9.71, "asymmetry": 0.73}, "Fr2": {"Vzz_1e21_V_per_m2": 3.42, "asymmetry": 0.03}, "Hg": {"Vzz_1e21_V_per_m2": 5.44, "asymmetry": 0.7, "Vzz_axis": "towards a neighbouring I", "isotope": "201Hg", "quadrupole_coupling_size_MHz": 50.9, "highest_NQR_line_MHz": 27.5}, "I1": {"Vzz_1e21_V_per_m2": 48.5, "asymmetry": 0.14, "isotope": "127I", "quadrupole_coupling_size_MHz": 807, "highest_NQR_line_MHz": 241}, "I2": {"Vzz_1e21_V_per_m2": 39.4, "asymmetry": 0.01, "isotope": "127I", "quadrupole_coupling_size_MHz": 655, "highest_NQR_line_MHz": 197}, "I3": {"Vzz_1e21_V_per_m2": 43.3, "asymmetry": 0.04, "isotope": "127I", "quadrupole_coupling_size_MHz": 720, "highest_NQR_line_MHz": 216}}}, "ground_state": {"method": "r²SCAN+rVV10", "program": "dft", "energy_above_hull_meV_per_atom": 0, "magnetic_order": "none"}, "run_times": {"this_property": ["r²SCAN+rVV10 single point with electric field gradients (14 atoms, 60 k-points): 2.1 min on 4 vCPUs (Intel Xeon)."]}}